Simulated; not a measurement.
{"formula": "SrUNbO6", "space_group": "P-31c", "property": "band gap", "method": {"name": "HSE06, without phonons or spin–orbit coupling", "program": "dft", "known_error": "We have no test on such magnets, and in our tests on four magnetic dioxides of actinides HSE06 missed the measured gap by 0.3 eV on average."}, "notes": ["Spin–orbit coupling, which is left out, splits a partly filled f shell, and may change this gap markedly.", "Coordinates of k are in the reciprocal axes of the conventional cell.", "The remaining notes are on the crystal's structure and ground state.", "The ground state's moments on uranium are the spins alone, without the orbital moments that spin–orbit coupling brings. The real moments on uranium, and their order, may be quite different, or they may vanish.", "r²SCAN+U can choose the wrong magnetic order, or give one to a crystal that really has none."], "caution": "The crystal's structure or ground state is in some doubt; see the notes after the results.", "structure": {"cell": {"a": 5.605, "c": 10.283}, "sites": [["Sr", "2b", 0, 0, 0], ["U", "2c", "1/3", "2/3", 0.25], ["Nb", "2d", "2/3", "1/3", 0.25], ["O", "12i", 0.0201, 0.3823, 0.6449]], "relaxed_in": "r²SCAN+U (U = 1 eV on uranium)", "starting_structure": "a calculated one from the Alexandria database"}, "values": {"band_gap_eV": 3.37, "gap_type": "direct", "valence_top_at": "M", "conduction_bottom_at": "M", "least_direct_gap_eV": 3.37, "band_gap_with_spin_orbit_eV": null, "sizes_of_the_largest_moments_within_atomic_spheres_μB": {"U": 0.88}}, "ground_state": {"method": "r²SCAN+U", "program": "dft", "energy_above_hull_meV_per_atom": 44, "band_gap_eV": 2.14, "band_gap_with_spin_orbit_eV": 1.97, "magnetic_order": "ferromagnetic", "kind_of_order_is_decided_in_this_method": false}, "notes_on_the_results": {"notes": ["Both edges belong to the majority spin.", "The valence bands are as high at a point near k = (0.25, 0.25, 0), to within 0.01 eV.", "HSE06 with spin–orbit coupling isn't set up here for magnets. The change that the coupling makes in r²SCAN+U would leave a gap of 3.19 eV, but what it does to this partly filled shell there needn't hold in HSE06.", "The remaining notes are on the crystal's structure and ground state.", "The magnetic order is undecided, since the lowest states are too close to rank with confidence."]}, "run_times": {"this_property": ["HSE06 single point with band energies, 2 runs (18 atoms, 32 k-points, bands at 1 k-point, spin-polarised): 79 s to 2.0 min each on 16 vCPUs (Intel Xeon).", "PBEsol+U single point, 2 runs (18 atoms, 12 k-points, spin-polarised): 7 to 12 s each on 4 vCPUs.", "PBEsol+U search for the lowest filling of the orbitals (18 atoms, 12 k-points, spin-polarised, light settings): 17 s on 4 vCPUs (AMD EPYC).", "Together these used 55 vCPU-minutes."]}}